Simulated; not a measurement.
{"material": "amorphous SiO₂/largely crystalline HfO₂ with an oxide layer of 75% La and 25% Lu", "family": "dipole layers between amorphous silica and largely crystalline hafnia", "design": {"dopant": "Lu", "codopant": "La", "share": 75}, "added_cations_1e14_per_cm2": {"La": 5.44, "Lu": 1.81}, "method": "Learned potentials made this structure. NEP89 quenched the two films, and PET-MAD relaxed them, and then, with every mass set to 25 u, melted the middle of the stack at 5000 K, held it at 3200 K for 4.5 ps, cooled it to 1400 K in 9 ps and then to 100 K, and relaxed it. r²SCAN at 500 eV (PAW, Γ point, dipole correction) then relaxed it for up to 12 steps, towards 0.12 eV/Å. Atoms tagged 0 stayed where the potentials put them, and those tagged 2 moved as one body. The undoped stacks' and crystalline oxides' values were calculated beforehand in the DFT code, with the same PAW files. A threshold shift is the vacuum step of a blank, which is the same stack with a layer of HfO₂, less this stack's.", "check_against_measurements": "This method missed its check: for six elements, differences between mean shifts were 0.32 V off, where 0.25 was allowed and predicting no change gives 0.44. That supports a large change's direction, and not its size. The other quantities are unchecked. No measured shift was compared for Lu.", "limits": "There is no silicon channel, gate metal or fixed charge, and the layer was put at the interface by hand. The potentials have no explicit long-range electrostatics. PET-MAD's energies favour large dipoles more than r²SCAN's do, so it probably exaggerates differences between layers. The slab's free faces can set its gap. The melt's height is fixed by an assumed volume for each oxide, which the added thickness mostly repeats.", "note": "This is one small glass. Its step scatters from glass to glass by 0.6 to 1.2 V, depending on the layer, so only the mean of many is a prediction. A state's shares are as the DFT code divides it among the atoms, and another division would give other shares.", "zero_of_the_shifts": "The blank only adds HfO₂ to HfO₂, which should shift nothing, yet its vacuum step lies 0.26 ± 0.05 V from that of the stack with no layer, for an unknown cause. So the zero of these shifts is unsure by about that much, and those from the blank were mostly more negative than the measured ones.", "threshold_shift_of_all_cells_V": {"mean": -0.518, "standard_error": 0.065, "cells": 128, "mean_from_the_stack_with_no_layer": -0.254}, "r2SCAN": {"vacuum_step_hafnia_less_silica_eV": -2.348, "slab_gap_eV": 3.249, "highest_filled_state_shares": {"O": 0.94, "Si": 0.02, "Hf": 0.0, "La": 0.04, "Lu": 0.0}, "lowest_empty_state_shares": {"O": 0.43, "Si": 0.0, "Hf": 0.56, "La": 0.0, "Lu": 0.0}, "threshold_shift_V": 0.778, "largest_force_left_eV_per_angstrom": 0.617, "dopants": {"La": {"effective_coordination_number": 5.33, "oxygen_bond_angstrom": 2.441, "share_of_its_oxygens_on_Si": 0.54, "share_of_its_oxygens_on_Hf": 0.5}, "Lu": {"effective_coordination_number": 5.98, "oxygen_bond_angstrom": 2.222, "share_of_its_oxygens_on_Si": 0.36, "share_of_its_oxygens_on_Hf": 0.64}}, "Si_O_Si_bridges": 40, "oxygens_on_one_Si": 16, "O_O_bonds": 0}, "structure_from_the_learned_potentials": {"cell_angstrom": [10.5, 10.5, 29.0], "elements": "O Si Si O O Si Si O O Si O O O O O O Si Si O O O O O Si O O O O O Si O O Si Si Si O O O O O Si O Si O O Si O Si O O O O O O Si Si Si O Si O Si O O O O O Si Si Si O O O O O O O Hf O O Hf Hf O Hf O Hf O O Hf O O O Hf O O Hf O Hf O O Hf O O O O Hf O O O Hf Hf O O O Hf O Hf O Hf O O O Hf O Hf O Hf O O O Hf O O Hf O O Hf O Hf O O O Hf O O O O O La La O La O Lu La La O O O O O O O La Lu", "tags": "01110110100100100000110011110000010110001101001101000110001101001101100012212112121121211212222111121122221221122221211121122112121112212211212211111111111111111111", "positions_angstrom": [[3.617, 1.126, 7.228], [1.044, 8.975, 13.913], [7.282, 2.224, 13.988], [8.452, 0.499, 10.429], [2.63, 7.328, 5.401], [4.833, 8.976, 14.531], [2.693, 2.456, 11.169], [6.095, 4.151, 5.638], [4.138, 7.657, 13.66], [1.507, 3.139, 6.024], [9.418, 0.23, 5.855], [2.01, 8.306, 9.83], [2.141, 4.634, 5.785], [0.182, 6.115, 5.847], [6.059, 2.899, 10.04], [10.441, 2.784, 5.691], [6.279, 2.517, 5.828], [1.749, 6.162, 6.177], [7.219, 9.412, 6.706], [8.988, 1.961, 7.778], [7.334, 6.907, 12.622], [8.103, 0.817, 14.077], [2.459, 2.173, 5.127], [8.832, 9.543, 6.807], [4.261, 10.403, 14.118], [4.413, 8.175, 11.099], [6.069, 6.354, 10.339], [0.477, 5.007, 12.988], [9.32, 8.074, 6.411], [2.61, 7.685, 8.496], [4.846, 8.746, 6.168], [6.202, 2.205, 7.427], [6.778, 5.261, 6.628], [7.098, 5.823, 11.454], [9.443, 6.507, 6.783], [0.265, 1.202, 9.57], [4.142, 2.819, 11.918], [1.699, 2.822, 7.619], [9.465, 6.393, 8.414], [7.808, 2.2, 5.376], [1.361, 5.268, 11.655], [2.664, 6.226, 12.028], [3.26, 8.761, 5.944], [9.336, 8.05, 10.66], [5.09, 1.649, 5.112], [9.194, 1.832, 6.153], [2.967, 1.705, 9.761], [3.312, 7.693, 12.228], [9.324, 9.931, 8.306], [8.476, 5.496, 10.692], [3.969, 6.852, 8.81], [2.619, 8.9, 7.422], [6.53, 4.688, 8.128], [6.28, 4.548, 12.103], [5.736, 3.089, 11.61], [3.077, 2.262, 8.255], [6.088, 8.315, 7.074], [6.265, 6.781, 6.584], [9.56, 6.56, 10.044], [0.506, 5.975, 10.508], [3.602, 1.123, 5.597], [1.936, 3.871, 11.068], [8.343, 5.433, 6.284], [1.749, 6.509, 7.784], [8.982, 5.946, 15.489], [6.414, 8.748, 14.343], [5.746, 3.326, 8.505], [9.28, 0.916, 9.048], [5.107, 7.464, 9.759], [5.972, 8.356, 8.707], [3.092, 10.142, 5.094], [4.138, 3.494, 8.355], [6.48, 3.814, 17.747], [0.415, 7.873, 21.882], [0.464, 9.624, 23.837], [6.863, 2.491, 20.183], [1.83, 9.622, 22.362], [5.014, 5.085, 15.482], [4.578, 9.692, 19.261], [7.078, 2.616, 22.381], [5.539, 7.876, 19.633], [5.667, 0.871, 21.892], [8.181, 2.641, 18.117], [0.984, 4.438, 18.475], [9.67, 4.367, 23.473], [4.101, 6.648, 18.93], [8.522, 9.62, 23.902], [10.339, 3.966, 19.941], [1.521, 10.259, 14.827], [8.19, 4.366, 22.094], [0.777, 2.597, 14.772], [7.078, 6.117, 22.38], [3.265, 9.621, 23.897], [8.524, 6.12, 23.902], [1.829, 2.622, 22.36], [0.909, 5.213, 15.93], [8.301, 9.065, 18.349], [6.525, 2.033, 12.536], [4.355, 3.883, 19.668], [7.082, 9.618, 22.376], [1.811, 9.607, 20.166], [7.596, 0.608, 18.144], [5.708, 2.616, 23.853], [5.663, 4.365, 21.894], [1.828, 6.123, 22.362], [2.944, 7.873, 22.078], [7.016, 9.502, 20.179], [8.193, 7.868, 22.089], [9.668, 7.869, 23.472], [10.29, 7.097, 16.569], [9.272, 8.935, 16.516], [5.664, 7.862, 21.894], [8.523, 2.616, 23.906], [9.67, 0.869, 23.471], [5.709, 6.114, 23.853], [2.93, 5.06, 19.155], [0.413, 4.371, 21.881], [5.945, 0.694, 19.557], [1.535, 6.169, 20.279], [6.699, 6.229, 20.285], [0.466, 2.622, 23.838], [6.24, 4.386, 19.728], [9.624, 2.113, 19.485], [4.412, 4.37, 23.475], [5.708, 9.618, 23.844], [10.095, 4.303, 14.595], [3.236, 4.414, 17.254], [2.947, 0.87, 22.076], [9.9, 9.674, 19.461], [4.412, 7.869, 23.475], [9.549, 7.289, 18.523], [1.528, 2.625, 20.291], [0.682, 0.799, 19.707], [2.943, 4.374, 22.078], [0.464, 6.12, 23.839], [4.936, 3.256, 16.504], [0.418, 0.876, 21.88], [4.413, 0.869, 23.473], [1.316, 1.056, 17.796], [4.96, 1.522, 17.982], [8.195, 0.868, 22.086], [0.706, 7.954, 19.578], [3.266, 2.621, 23.889], [3.266, 6.123, 23.894], [6.185, 2.425, 15.174], [10.15, 9.465, 13.229], [1.966, 1.358, 12.082], [7.956, 9.478, 12.194], [6.812, 6.424, 14.836], [8.524, 4.361, 19.203], [0.696, 9.872, 10.702], [4.273, 8.544, 16.018], [1.455, 3.123, 16.82], [3.079, 6.428, 15.891], [9.828, 0.617, 15.522], [3.284, 2.127, 15.951], [1.508, 7.612, 17.716], [6.69, 7.949, 18.034], [2.086, 8.746, 12.626], [8.32, 3.49, 14.021], [0.988, 7.718, 14.917], [9.478, 2.768, 16.659], [3.406, 10.409, 17.326], [2.729, 1.335, 14.048]]}, "structure_after_r2SCAN": {"cell_angstrom": [10.5, 10.5, 29.0], "elements": "O Si Si O O Si Si O O Si O O O O O O Si Si O O O O O Si O O O O O Si O O Si Si Si O O O O O Si O Si O O Si O Si O O O O O O Si Si Si O Si O Si O O O O O Si Si Si O O O O O O O Hf O O Hf Hf O Hf O Hf O O Hf O O O Hf O O Hf O Hf O O Hf O O O O Hf O O O Hf Hf O O O Hf O Hf O Hf O O O Hf O Hf O Hf O O O Hf O O Hf O O Hf O Hf O O O Hf O O O O O La La O La O Lu La La O O O O O O O La Lu", "tags": "01110110100100100000110011110000010110001101001101000110001101001101100012212112121121211212222111121122221221122221211121122112121112212211212211111111111111111111", "positions_angstrom": [[3.617, 1.126, 7.228], [1.317, 8.969, 13.801], [7.642, 2.11, 13.731], [8.605, 0.516, 10.439], [2.63, 7.328, 5.401], [5.162, 8.867, 14.387], [2.784, 2.42, 11.126], [6.095, 4.151, 5.638], [4.318, 7.687, 13.516], [1.507, 3.139, 6.024], [9.418, 0.23, 5.855], [2.024, 8.27, 9.844], [2.141, 4.634, 5.785], [0.182, 6.115, 5.847], [6.056, 2.811, 10.001], [10.441, 2.784, 5.691], [6.279, 2.517, 5.828], [1.749, 6.162, 6.177], [7.219, 9.412, 6.706], [8.988, 1.961, 7.778], [7.512, 6.664, 12.765], [8.387, 0.672, 13.838], [2.459, 2.173, 5.127], [8.832, 9.543, 6.807], [4.496, 10.322, 14.398], [4.505, 8.284, 10.995], [6.111, 6.401, 10.453], [0.741, 4.935, 12.889], [9.32, 8.074, 6.411], [2.61, 7.685, 8.496], [4.846, 8.746, 6.168], [6.202, 2.205, 7.427], [6.778, 5.261, 6.628], [7.155, 5.732, 11.51], [9.443, 6.507, 6.783], [0.361, 1.199, 9.46], [4.247, 2.588, 11.981], [1.699, 2.822, 7.619], [9.465, 6.393, 8.414], [7.808, 2.2, 5.376], [1.541, 5.266, 11.535], [2.804, 6.279, 11.912], [3.26, 8.761, 5.944], [9.417, 7.977, 10.67], [5.09, 1.649, 5.112], [9.194, 1.832, 6.153], [3.045, 1.641, 9.739], [3.45, 7.744, 12.103], [9.324, 9.931, 8.306], [8.502, 5.443, 10.66], [3.969, 6.852, 8.81], [2.619, 8.9, 7.422], [6.53, 4.688, 8.128], [6.314, 4.432, 12.048], [5.826, 2.967, 11.579], [3.077, 2.262, 8.255], [6.088, 8.315, 7.074], [6.265, 6.781, 6.584], [9.609, 6.491, 10.033], [0.57, 5.901, 10.442], [3.602, 1.123, 5.597], [2.225, 3.917, 10.931], [8.343, 5.433, 6.284], [1.749, 6.509, 7.784], [9.423, 5.84, 15.4], [6.71, 8.795, 14.017], [5.746, 3.326, 8.505], [9.343, 0.926, 9.023], [5.151, 7.436, 9.736], [5.972, 8.356, 8.707], [3.092, 10.142, 5.094], [4.138, 3.494, 8.355], [7.032, 3.826, 17.453], [1.19, 7.902, 21.519], [1.239, 9.653, 23.474], [7.536, 2.489, 19.804], [2.605, 9.652, 21.999], [5.511, 5.086, 15.324], [5.296, 9.548, 18.906], [7.853, 2.645, 22.018], [6.251, 7.744, 19.339], [6.442, 0.9, 21.529], [8.704, 2.662, 17.869], [1.5, 4.499, 18.267], [10.445, 4.396, 23.11], [5.13, 6.014, 19.006], [9.297, 9.649, 23.539], [10.838, 3.98, 19.664], [1.806, 10.237, 14.716], [8.965, 4.395, 21.731], [1.252, 2.543, 14.595], [7.853, 6.146, 22.017], [4.04, 9.65, 23.534], [9.299, 6.149, 23.539], [2.604, 2.651, 21.996], [1.386, 5.152, 15.727], [8.962, 9.015, 18.115], [6.729, 1.907, 12.388], [5.028, 3.423, 19.457], [7.857, 9.647, 22.013], [2.535, 9.648, 19.811], [8.25, 0.572, 17.817], [6.483, 2.645, 23.49], [6.438, 4.394, 21.531], [2.603, 6.152, 21.999], [3.719, 7.902, 21.715], [7.705, 9.462, 19.843], [8.968, 7.897, 21.726], [10.443, 7.898, 23.109], [10.822, 6.978, 16.35], [9.772, 8.836, 16.249], [6.439, 7.891, 21.531], [9.298, 2.645, 23.543], [10.446, 0.898, 23.108], [6.484, 6.143, 23.49], [3.55, 4.616, 19.111], [1.188, 4.4, 21.518], [6.57, 0.666, 19.205], [2.448, 6.256, 19.934], [7.566, 6.259, 19.984], [1.241, 2.651, 23.475], [6.733, 4.489, 19.384], [10.281, 2.124, 19.167], [5.186, 4.399, 23.112], [6.483, 9.647, 23.48], [10.422, 4.177, 14.496], [3.781, 4.339, 17.153], [3.722, 0.899, 21.713], [10.62, 9.704, 19.099], [5.187, 7.898, 23.112], [10.23, 7.279, 18.342], [2.292, 2.727, 19.913], [1.347, 0.818, 19.366], [3.718, 4.404, 21.715], [1.239, 6.149, 23.476], [5.452, 3.23, 16.269], [1.193, 0.905, 21.517], [5.188, 0.898, 23.11], [1.967, 1.057, 17.504], [5.593, 1.41, 17.617], [8.97, 0.898, 21.723], [1.463, 7.958, 19.23], [4.041, 2.65, 23.526], [4.041, 6.152, 23.531], [6.668, 2.378, 14.984], [10.38, 9.403, 13.196], [1.955, 1.395, 12.037], [8.108, 9.396, 12.106], [7.244, 6.633, 15.101], [9.1, 4.394, 18.86], [0.785, 9.929, 10.664], [4.966, 8.228, 15.91], [1.955, 3.102, 16.602], [3.516, 6.298, 15.631], [10.132, 0.614, 15.259], [3.769, 2.2, 15.69], [2.142, 7.643, 17.365], [7.366, 7.811, 17.7], [2.326, 8.87, 12.494], [8.798, 3.255, 13.726], [1.393, 7.626, 14.682], [9.977, 2.847, 16.375], [4.016, 10.363, 16.94], [3.047, 1.345, 13.885]]}, "run_times": ["melt and quench of 2 cells with the learned potential PET-MAD, 64 runs (164 atoms): 2,238 to 6,788 s each on 4 vCPUs (AMD EPYC, Intel Xeon).", "r²SCAN relaxation, 128 runs (164 atoms): 142 to 1,430 s each on 16 vCPUs (AMD EPYC, Intel Xeon).", "HSE06 single point, 4 runs (164 atoms): 454 to 847 s each on 16 vCPUs (AMD EPYC, Intel Xeon)."]}